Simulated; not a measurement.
{"formula": "Li8Nb2O9", "space_group": "P-1", "property": "point defect", "of": {"defect": "Cl on O's site", "site": ["O", "2i", 0.4217, 0.364, 0.0563]}, "method": {"name": "r²SCAN supercell at one k-point, searched from several starting structures in PBEsol, relaxed in VASP, given its energies by single points in our DFT code, corrected for its size, and set against HSE06's band edges", "program": "VASP 6.6.1 for the supercells' structures, with our DFT code for their energies, our DFT code for the band edges and the permittivity, and pydefect 0.10.1 for the correction", "known_error": "Twenty donors' levels were 0.15 eV from measured ones on average, but the seven deeper than 0.1 eV were 0.4 off and the worst 1.4; formation energies were 0.5 eV off for Schottky and Frenkel pairs, nearly all in halides, and a like calculation of neutral oxygen vacancies was 0.8 eV off. All those tests but the oxygen vacancies' had VASP's energies for the supercells, and not our DFT code's. The cells weren't relaxed again in our DFT code, which would usually change the energies only slightly. A capture's relaxation and emission peak are more sensitive to that."}, "notes": ["Charges from +1 to −1 were calculated, in a supercell of 152 atoms whose images lie 8.8 Å apart. There, at one mean-value k-point, away from Γ, VASP relaxed 13 defect structures with PBEsol, and then, with r²SCAN, the best at each charge that the defect held. A relaxation stops, often at its first step in the second functional, once it is predicted to gain under 4 meV more in the first or 8 meV in the second, and that gain is counted. One that runs out of steps may have up to 50 meV left. The size correction (after Kumagai and Oba) uses a static permittivity of 18 to 21 by axis. Of three sites it is on the one that is lowest at a charge of +1, by 0.52 and 1.11 eV in PBEsol. Its other charges were started only there, and on another site its levels may differ. Of the 18 sites that O has, only three were calculated.", "Only the nearest neighbours are listed, so longer bonds may be left out. In such a compound of Nb, HSE06's gap may be too wide as well as too narrow, and the levels' depths err with it. The edges' error also passes into the formation energies of charged states, and of those with a shallow or localised carrier.", "The remaining notes are on the crystal's structure and ground state.", "In a wide-gap oxide of Ti, V, Nb, Ta, Mo or W, the gap in r²SCAN is typically 0 to 15% below the measured edge of absorption, by our tests."], "caution": "Some of these results are doubtful; see the notes after them.", "structure": {"cell": {"a": 5.845, "b": 8.763, "c": 15.144, "alpha": 87.15, "beta": 79.16, "gamma": 70.65}, "sites": [["Li", "2i", 0.0216, 0.1257, 0.0429], ["Li", "2i", 0.0672, 0.6216, 0.462], ["Li", "2i", 0.0913, 0.8776, 0.7368], ["Li", "2i", 0.0957, 0.4083, 0.1429], ["Li", "2i", 0.1705, 0.6239, 0.2383], ["Li", "2i", 0.1751, 0.8702, 0.5372], ["Li", "2i", 0.2056, 0.3732, 0.9605], ["Li", "2i", 0.2445, 0.909, 0.3459], ["Li", "2i", 0.2856, 0.6274, 0.0498], ["Li", "2i", 0.2897, 0.3758, 0.7625], ["Li", "2i", 0.3297, 0.1289, 0.4456], ["Li", "2i", 0.3684, 0.8394, 0.1599], ["Li", "2i", 0.416, 0.3789, 0.5235], ["Li", "2i", 0.4395, 0.8771, 0.9781], ["Li", "2i", 0.4496, 0.1246, 0.261], ["Li", "2i", 0.4741, 0.6589, 0.6483], ["Nb", "2i", 0.0065, 0.3735, 0.3498], ["Nb", "2i", 0.1413, 0.1245, 0.8565], ["Nb", "2i", 0.2426, 0.1274, 0.6385], ["Nb", "2i", 0.3924, 0.6237, 0.8553], ["O", "2i", 0.0229, 0.3555, 0.8567], ["O", "2i", 0.0367, 0.1369, 0.5546], ["O", "2i", 0.0422, 0.8739, 0.2523], ["O", "2i", 0.1005, 0.6342, 0.9404], ["O", "2i", 0.1034, 0.3764, 0.6574], ["O", "2i", 0.1302, 0.1431, 0.3436], ["O", "2i", 0.1462, 0.8877, 0.0629], ["O", "2i", 0.193, 0.6235, 0.7494], ["O", "2i", 0.2053, 0.3842, 0.4365], ["O", "2i", 0.2638, 0.8731, 0.8429], ["O", "2i", 0.2775, 0.6142, 0.5593], ["O", "2i", 0.3094, 0.3725, 0.2471], ["O", "2i", 0.3401, 0.113, 0.9437], ["O", "2i", 0.359, 0.8961, 0.643], ["O", "2i", 0.4217, 0.364, 0.0563], ["O", "2i", 0.4238, 0.1251, 0.7506], ["O", "2i", 0.4747, 0.8575, 0.441], ["O", "2i", 0.4882, 0.6059, 0.1558]], "relaxed_in": "r²SCAN", "starting_structure": "a calculated one from the Materials Project"}, "values": {"host_band_gap_eV": 4.94, "stable_charges": [1, 0], "further_charges_may_be_stable": true, "transition_levels": [{"charges": "+1/0", "above_valence_band_eV": 4.06, "below_conduction_band_eV": 0.88, "kind": "electron localised at the defect"}], "formation_energy_with_fermi_level_at_valence_band_top_eV": {"+1": -2.18, "0": 1.88}, "formation_energy_with_fermi_level_in_mid_gap_eV": 0.29, "growth_for_these_energies": {"favours_the_defect": "most", "chemical_potentials_from_elements_at_0_K_eV": {"Cl": -3.55, "O": -4.77}, "in_equilibrium_with": ["solid LiCl from the Materials Project", "solid Li₂O from the Materials Project", "solid LiNbO₂ from the Materials Project"]}, "unpaired_electrons": {"+1": 0, "0": 1}, "capture_of_a_carrier": {"charge_before": 0, "captures": "hole", "zero_phonon_line_eV": 4.06, "relaxation_energy_eV": 0.94, "mean_phonon_energy_meV": 86, "huang_rhys_factor": 10.9, "classical_barrier_to_nonradiative_capture_eV": 2.59, "emission_peak_if_radiative_eV": 3.12, "emission_width_at_300_K_eV": 0.69}}, "ground_state": {"method": "r²SCAN", "program": "our DFT code", "energy_above_hull_meV_per_atom": 0, "magnetic_order": "none"}, "notes_on_the_results": {"notes": ["Aligned by the mean electrostatic potential, HSE06's valence-band top lies 0.77 eV below r²SCAN's, and its conduction-band bottom 0.33 eV above r²SCAN's, whose gap is 3.84 eV with the supercell's settings. Unless it is said below, a deep level stays put while those edges move, so its depth changes by that edge's shift.", "The formation energies and levels are from single points in our DFT code with r²SCAN, at the same k-point, on the structures that VASP relaxed: the perfect cell's and the defect's at charges of +1, 0 and −1, and also as the trapped electron distorts it. The elements' energies are our DFT code's too, as the chemical potentials are. The structures, the spins, the orbitals that decide which states count and the relaxation that follows a capture are VASP's. So are r²SCAN's own gap and band edges above, and the energy by which the perfect crystal traps a carrier, which therefore compares only roughly with the energies here.", "At the level (+1/0) the electron is localised on a single Nb (one with 1 Cl and 5 O neighbours). Its energy is taken from the orbital that it fills, in the distorted cell with that orbital empty, since r²SCAN would spread it out, and moves with the conduction-band bottom from r²SCAN to HSE06. It isn't known whether the defect can turn negative, since no starting structure put a second electron into the first one's distortion.", "At a charge of +1, it has 5 Li at 2.22 to 2.44 Å and 1 Nb at 2.49 Å, where O had 1 Nb at 1.90 Å and 5 Li at 2.03 to 2.18 Å, and lies 0.3 Å off the site. At a charge of 0 the defect has the localised electron. 71% of its orbital is on one Nb, with 7% on one O nearby. The Nb's 5 bonds to O, of 1.90 to 2.08 Å, lengthen by between 0.00 and 0.10 Å, and its bond to Cl, of 2.49 Å, shortens by 0.03 Å.", "At a charge of 0 the defect can capture a hole from the valence-band top, which frees 4.06 eV. The atoms then move, by 1.4 amu^½ Å in mass-weighted distance, and give 0.94 eV to phonons, so the emission peaks at 3.12 eV. Of that relaxation, 0.34 eV is the correction for the cell's size, mostly for the ions' polarisation beyond it. The motion and its forces are only those within the cell. By the forces that set off that motion, the phonons' mean energy is 86 meV, and so the Huang–Rhys factor is 11. That makes the band 0.67 eV wide at half its height in the cold, and 0.69 eV at 300 K. The two states' parabolas cross 2.6 eV up, which is the classical barrier to capture without light. Any error in HSE06's gap passes into these energies. Stiff modes rule the phonons' mean energy, so the Huang–Rhys factor is a lower bound. The hole is taken from its band's edge, though by this method it first traps itself in this crystal, by 0.84 eV, which would lower the zero-phonon line by as much. In our tests in GaN, this method's emission peaks were 0.15 to 0.9 eV too low.", "At a charge of −1 the extra electrons spread widely from each of the search's usual starting structures that settled in PBEsol, whose conduction band lies too low. So four distorted starting structures were relaxed again at a k-point where that band lies 0.14 eV higher. None gave a settled structure with those electrons localised in the gap. A DX centre isn't ruled out.", "By this method an electron also traps itself in the perfect crystal, by 0.41 eV, so no more than the rest of its depth binds it to the defect.", "Cl₂ and O₂ are taken as no richer than at 1000 K and 1 bar, and all else is at 0 K. With the Fermi level less than 2.18 eV above the valence-band top its energy is below zero, so it would form until it had pushed the Fermi level back. The supercell's shape and volume were held, and the strain around this Cl reaches its images, so the formation energies may be too high or too low."]}, "run_times": {"this_property": ["Our DFT code, r²SCAN single point (76 atoms, 16 k-points): 25 s on 4 vCPUs (Intel Xeon 6975P-C).", "Our DFT code, HSE06 single point with band energies (76 atoms, 12 k-points, bands at 3 k-points): 5.0 min on 32 vCPUs (Intel Xeon).", "Our DFT code, r²SCAN single point with band energies (76 atoms, 30 k-points, bands at 4 k-points): 11 s on 16 vCPUs (AMD EPYC).", "Our DFT code, r²SCAN DFPT Γ-point phonons, permittivity and Born charges with their ground state (76 atoms, 16 k-points, further k-points of its own for the field's response): 13 s on one H100 GPU.", "pydefect, finite-size charge corrections, 17 runs: 2 to 11 s each on 4 vCPUs, summing to 62 s.", "Our DFT code, r²SCAN single point, 5 runs (152 atoms, 1 k-point): from 37 s to 3.5 min (spin-polarised, charged cell) on 4 vCPUs (Intel Xeon), summing to 11 min.", "Our DFT code, r²SCAN single point with band energies (76 atoms, 30 k-points, bands at 12 k-points): 4.6 min on 4 vCPUs (Intel Xeon).", "Its runs, timed or not, include those on the perfect crystal, and any on an element, but not those behind its hull of competing phases."]}}